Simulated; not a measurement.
{"formula": "RbKMoSe4", "space_group": "P2_1/m", "property": "orbital make-up of the electronic states", "method": {"name": "r²SCAN+rVV10, with Löwdin's projections of the states", "program": "our DFT code", "known_error": "In our tests on 61 crystals, our DFT code and VASP agreed within 0.05 eV on a centre and 1 point on a share nine times in ten, but another choice of orbitals often changes a share by 10 to 60% of itself, and typically moves a centre by 0.1 eV, or by 0.3 for an early metal's d and 0.7 for a metal's p."}, "notes": ["Our DFT code projects the states on free atoms' orbitals, made orthogonal by Löwdin's method, and our own script averages over energy, so counts and shares are approximate.", "A shell's centre is the mean energy of the middle 80% of its filled states, over all its element's atoms, and its marks are the means around their 10% and 90% points. Its count includes its share of the bonds, so a formally empty shell has one too.", "Energies are from the valence-band top, and states are counted down to −17 eV. A shell may have gaps between its marks, so its centre is a mean and needn't be a level. Weight in a distant band can pull a mark far out, and the centre too.", "The shares of the highest filled and the lowest empty state are means over any states that are degenerate with them. Those within 0.3 eV can differ, since a flatter band nearby can outweigh that state.", "The rest of the states lies in shells that aren't named, such as most elements' outer s, or in no orbital, as between the atoms. Most metals' empty p shells aren't projected on, so their neighbours' counts and shares take in part of that weight.", "These states are calculated without spin–orbit coupling, which would split Rb 4p and Se 4p.", "The remaining notes are on the crystal's structure and ground state.", "The gap in r²SCAN+rVV10 is typically 20 to 30% too narrow, by our tests."], "values": {"filled_shells": {"Rb 4p": {"electrons_per_atom": 6.0, "centre_eV": -10.53, "lower_mark_eV": -10.6, "upper_mark_eV": -10.5}, "K 3p": {"electrons_per_atom": 6.0, "centre_eV": -13.31, "lower_mark_eV": -13.4, "upper_mark_eV": -13.0}, "Mo 4d": {"electrons_per_atom": 5.0, "centre_eV": null, "lower_mark_eV": null, "upper_mark_eV": -2.3}, "Se 4p": {"electrons_per_atom": 4.6, "centre_eV": -1.95, "lower_mark_eV": -3.3, "upper_mark_eV": -0.5}}, "shares_within_0.3_eV_of_the_valence_band_top_percent": {"Se 4p": 97, "Mo 4d": 1, "the rest": 2}, "shares_within_0.3_eV_of_the_conduction_band_bottom_percent": {"Mo 4d": 53, "Se 4p": 40, "the rest": 7}, "shares_of_the_highest_filled_state_percent": {"Se 4p": 98, "Mo 4d": 1, "the rest": 1}, "shares_of_the_lowest_empty_state_percent": {"Mo 4d": 57, "Se 4p": 36, "the rest": 8}}, "structure": {"cell": {"a": 6.685, "b": 7.115, "c": 9.932, "beta": 110.65}, "sites": [["Rb", "2e", 0.1427, 0.25, 0.3913], ["K", "2e", 0.2973, 0.25, 0.9835], ["Mo", "2e", 0.6657, 0.25, 0.7762], ["Se", "2e", 0.8293, 0.25, 0.0261], ["Se", "2e", 0.9154, 0.25, 0.6634], ["Se", "4f", 0.4474, 0.5097, 0.7054]], "relaxed_in": "r²SCAN+rVV10", "starting_structure": "a calculated one from the Alexandria database"}, "ground_state": {"method": "r²SCAN+rVV10", "program": "our DFT code", "energy_above_hull_meV_per_atom": 4, "magnetic_order": "none"}, "notes_on_the_results": {"notes": ["Part of Mo 4d lies far down, among the s bands, which pull its lower mark down to −6.5 eV, and can pull its centre too, which comes out at −2.99 eV, so neither is given as a value.", "The highest energy at which Rb 4p holds most of the states is −10.42 eV, and the next band begins 6.80 eV above that. The highest energy at which K 3p holds most of the states is −13.22 eV, and the next band begins 0.45 eV above that."]}, "run_times": {"this_property": ["Our DFT code, r²SCAN+rVV10 single point with density of states (14 atoms, 48 k-points, 432-point k-mesh for the density of states): 66 s on 16 vCPUs (Intel Xeon)."]}}